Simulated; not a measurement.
{"formula": "RbIn3Cr2O8(OH)6", "space_group": "R-3m", "property": "infrared spectrum", "method": {"name": "r²SCAN, from the harmonic vibrations at Γ and the Born charges", "program": "dft", "known_error": "In our tests of r²SCAN on 200 measured infrared and Raman lines of 41 crystals, half of the frequencies were within 1.6% and nine in ten within 7%, soft ones worst, but no intensity was compared with a measurement."}, "notes": ["By symmetry, the optical modes are 8A1g + 11Eg, seen in Raman spectra alone; 10A2u + 14Eu, seen in infrared spectra alone; and 4A1u + 3A2g, seen in neither.", "Only a few kinds of bond are examined in naming a mode's motion, so it may also stretch others.", "The lines are at their harmonic, transverse frequencies. Stability away from Γ wasn't calculated. Intensities are areas, averaged over directions and for a mole of the formula as it's written. A relative one has the largest as 100, and is null where symmetry forbids the line. Brackets give the direction of the field that is absorbed. Only the main shares of the kinetic energy are given.", "Harmonic stretches of bonds to H lie several per cent above the real ones.", "The remaining notes are on the crystal's structure and ground state.", "In a chromate or an alkali metal's vanadate, the gap in r²SCAN can be too wide, as four were by 15 to 23% in our tests."], "structure": {"cell": {"a": 7.836, "c": 18.055}, "sites": [["Rb", "3a", 0, 0, 0], ["In", "9d", 0.5, 0, 0.5], ["Cr", "6c", 0, 0, 0.3142], ["O", "6c", 0, 0, 0.4041], ["O", "18h", 0.1137, 0.8863, 0.7181], ["O", "18h", 0.128, 0.872, 0.1349], ["H", "18h", 0.1385, 0.8615, 0.5512]], "relaxed_in": "r²SCAN", "starting_structure": "a calculated one from the Materials Cloud three-dimensional crystals database, as copied in the data set Massive Atomic Diversity"}, "values": {"infrared_active_lines": 24, "strongest_line_cm-1": 892, "its_intensity_km_per_mol": 3829, "total_intensity_km_per_mol": 15765, "highest_polar_longitudinal_frequency_cm-1": 3637, "lines": [{"frequency_cm-1": 61, "symmetry": "Eu (⊥ c)", "relative_intensity": 0, "raman_active": false, "kinetic_energy": "Rb 57%, In 27%"}, {"frequency_cm-1": 71, "symmetry": "A1u", "relative_intensity": null, "raman_active": false, "kinetic_energy": "In 72%, O 27%"}, {"frequency_cm-1": 96, "symmetry": "Eu (⊥ c)", "relative_intensity": 0, "raman_active": false, "kinetic_energy": "In 53%, Rb 29%, O 18%"}, {"frequency_cm-1": 98, "symmetry": "Eg", "relative_intensity": null, "raman_active": true, "kinetic_energy": "O 56%, Cr 44%"}, {"frequency_cm-1": 107, "symmetry": "A2g", "relative_intensity": null, "raman_active": false, "kinetic_energy": "O 100%"}, {"frequency_cm-1": 108, "symmetry": "Eu (⊥ c)", "relative_intensity": 4, "raman_active": false, "kinetic_energy": "O 46%, In 28%, Cr 24%"}, {"frequency_cm-1": 120, "symmetry": "A2u (∥ c)", "relative_intensity": 0, "raman_active": false, "kinetic_energy": "Rb 82%"}, {"frequency_cm-1": 133, "symmetry": "A1u", "relative_intensity": null, "raman_active": false, "kinetic_energy": "O 81%, In 18%"}, {"frequency_cm-1": 135, "symmetry": "Eu (⊥ c)", "relative_intensity": 3, "raman_active": false, "kinetic_energy": "In 71%, O 26%"}, {"frequency_cm-1": 174, "symmetry": "Eg", "relative_intensity": null, "raman_active": true, "kinetic_energy": "O 96%", "motion": "shifts OH groups"}, {"frequency_cm-1": 190, "symmetry": "A1g", "relative_intensity": null, "raman_active": true, "kinetic_energy": "Cr 51%, O 49%"}, {"frequency_cm-1": 191, "symmetry": "A2u (∥ c)", "relative_intensity": 6, "raman_active": false, "kinetic_energy": "O 57%, In 33%"}, {"frequency_cm-1": 191, "symmetry": "Eg", "relative_intensity": null, "raman_active": true, "kinetic_energy": "O 100%"}, {"frequency_cm-1": 195, "symmetry": "Eu (⊥ c)", "relative_intensity": 6, "raman_active": false, "kinetic_energy": "O 88%", "motion": "shifts OH groups"}, {"frequency_cm-1": 216, "symmetry": "A2u (∥ c)", "relative_intensity": 11, "raman_active": false, "kinetic_energy": "In 45%, O 38%, Cr 15%"}, {"frequency_cm-1": 217, "symmetry": "Eu (⊥ c)", "relative_intensity": 3, "raman_active": false, "kinetic_energy": "O 76%, In 24%"}, {"frequency_cm-1": 237, "symmetry": "A1g", "relative_intensity": null, "raman_active": true, "kinetic_energy": "O 94%", "motion": "shifts OH groups"}, {"frequency_cm-1": 248, "symmetry": "A2u (∥ c)", "relative_intensity": 2, "raman_active": false, "kinetic_energy": "In 50%, O 31%, Cr 19%"}, {"frequency_cm-1": 308, "symmetry": "Eg", "relative_intensity": null, "raman_active": true, "kinetic_energy": "O 93%", "motion": "shifts OH groups"}, {"frequency_cm-1": 357, "symmetry": "Eu (⊥ c)", "relative_intensity": 0, "raman_active": false, "kinetic_energy": "O 87%"}, {"frequency_cm-1": 366, "symmetry": "A1g", "relative_intensity": null, "raman_active": true, "kinetic_energy": "O 92%", "motion": "shifts OH groups"}, {"frequency_cm-1": 369, "symmetry": "Eg", "relative_intensity": null, "raman_active": true, "kinetic_energy": "O 98%"}, {"frequency_cm-1": 383, "symmetry": "Eu (⊥ c)", "relative_intensity": 13, "raman_active": false, "kinetic_energy": "O 68%, In 25%"}, {"frequency_cm-1": 385, "symmetry": "A2u (∥ c)", "relative_intensity": 2, "raman_active": false, "kinetic_energy": "O 78%, In 16%", "motion": "shifts OH groups"}, {"frequency_cm-1": 396, "symmetry": "Eg", "relative_intensity": null, "raman_active": true, "kinetic_energy": "O 77%, Cr 17%"}, {"frequency_cm-1": 404, "symmetry": "A2g", "relative_intensity": null, "raman_active": false, "kinetic_energy": "O 92%", "motion": "shifts OH groups"}, {"frequency_cm-1": 412, "symmetry": "Eu (⊥ c)", "relative_intensity": 2, "raman_active": false, "kinetic_energy": "O 81%, Cr 15%"}, {"frequency_cm-1": 424, "symmetry": "A2u (∥ c)", "relative_intensity": 1, "raman_active": false, "kinetic_energy": "O 91%"}, {"frequency_cm-1": 433, "symmetry": "A1g", "relative_intensity": null, "raman_active": true, "kinetic_energy": "O 93%"}, {"frequency_cm-1": 497, "symmetry": "A2u (∥ c)", "relative_intensity": 28, "raman_active": false, "kinetic_energy": "H 98%", "motion": "turns OH groups"}, {"frequency_cm-1": 510, "symmetry": "Eg", "relative_intensity": null, "raman_active": true, "kinetic_energy": "H 85%, O 15%", "motion": "turns OH groups"}, {"frequency_cm-1": 519, "symmetry": "Eu (⊥ c)", "relative_intensity": 30, "raman_active": false, "kinetic_energy": "O 84%", "motion": "shifts OH groups"}, {"frequency_cm-1": 542, "symmetry": "A1u", "relative_intensity": null, "raman_active": false, "kinetic_energy": "O 82%", "motion": "shifts OH groups"}, {"frequency_cm-1": 550, "symmetry": "Eg", "relative_intensity": null, "raman_active": true, "kinetic_energy": "O 82%", "motion": "shifts OH groups"}, {"frequency_cm-1": 593, "symmetry": "Eu (⊥ c)", "relative_intensity": 4, "raman_active": false, "kinetic_energy": "H 93%", "motion": "turns OH groups"}, {"frequency_cm-1": 679, "symmetry": "A1g", "relative_intensity": null, "raman_active": true, "kinetic_energy": "H 93%", "motion": "turns OH groups"}, {"frequency_cm-1": 892, "symmetry": "Eu (⊥ c)", "relative_intensity": 100, "raman_active": false, "kinetic_energy": "O 65%, Cr 32%", "motion": "stretches Cr–O"}, {"frequency_cm-1": 902, "symmetry": "Eg", "relative_intensity": null, "raman_active": true, "kinetic_energy": "O 66%, Cr 31%", "motion": "stretches Cr–O"}, {"frequency_cm-1": 913, "symmetry": "A2u (∥ c)", "relative_intensity": 6, "raman_active": false, "kinetic_energy": "O 98%", "motion": "stretches Cr–O"}, {"frequency_cm-1": 913, "symmetry": "A1g", "relative_intensity": null, "raman_active": true, "kinetic_energy": "O 98%", "motion": "stretches Cr–O"}, {"frequency_cm-1": 944, "symmetry": "A2u (∥ c)", "relative_intensity": 46, "raman_active": false, "kinetic_energy": "O 65%, Cr 34%", "motion": "stretches Cr–O"}, {"frequency_cm-1": 954, "symmetry": "A1g", "relative_intensity": null, "raman_active": true, "kinetic_energy": "O 66%, Cr 32%", "motion": "stretches Cr–O"}, {"frequency_cm-1": 971, "symmetry": "A2g", "relative_intensity": null, "raman_active": false, "kinetic_energy": "H 92%", "motion": "turns OH groups"}, {"frequency_cm-1": 1016, "symmetry": "A1u", "relative_intensity": null, "raman_active": false, "kinetic_energy": "H 90%", "motion": "turns OH groups"}, {"frequency_cm-1": 1031, "symmetry": "Eu (⊥ c)", "relative_intensity": 12, "raman_active": false, "kinetic_energy": "H 91%", "motion": "turns OH groups"}, {"frequency_cm-1": 1041, "symmetry": "Eg", "relative_intensity": null, "raman_active": true, "kinetic_energy": "H 90%", "motion": "turns OH groups"}, {"frequency_cm-1": 3608, "symmetry": "Eg", "relative_intensity": null, "raman_active": true, "kinetic_energy": "H 94%", "motion": "stretches O–H"}, {"frequency_cm-1": 3609, "symmetry": "Eu (⊥ c)", "relative_intensity": 70, "raman_active": false, "kinetic_energy": "H 94%", "motion": "stretches O–H"}, {"frequency_cm-1": 3621, "symmetry": "A2u (∥ c)", "relative_intensity": 62, "raman_active": false, "kinetic_energy": "H 94%", "motion": "stretches O–H"}, {"frequency_cm-1": 3623, "symmetry": "A1g", "relative_intensity": null, "raman_active": true, "kinetic_energy": "H 94%", "motion": "stretches O–H"}]}, "ground_state": {"method": "r²SCAN", "program": "dft", "energy_above_hull_meV_per_atom": 1, "magnetic_order": "none"}, "notes_on_the_results": {"notes": ["The Born charges, as means over directions and each element's atoms, are 1.36 for Rb, 3.47 for In, 3.07 for Cr, −1.49 for O and 0.49 for H. A line's dipole needn't follow from the mean Born charges, since their principal values run from 2.90 to 4.20 for In, from −3.09 to −0.60 for O and from 0.28 to 0.88 for H."]}, "run_times": {"this_property": ["r²SCAN DFPT Γ-point phonons, permittivity and Born charges with their ground state (26 atoms, 4×4×4 k-mesh, further k-points of its own for the field's response): 52 s on 16 vCPUs (AMD EPYC)."]}}